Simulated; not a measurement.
{"formula": "SnSiSe4", "space_group": "P-42c", "property": "Seebeck coefficient against doping and temperature", "of": {"carriers": "holes"}, "method": {"name": "Boltzmann equation at a constant relaxation time, on r²SCAN's bands with spin–orbit coupling and without rVV10", "program": "The DFT code and BoltzTraP2 26.3.1", "known_error": "In our tests on 18 doped crystals with gaps under 1 eV in r²SCAN, it missed 76 measured coefficients by 24 μV/K in the median, and nine in ten by under 100. Our checks add no k-points between the lines that a note describes, so a value can occasionally be off by several times what they show, above all where many bands cross near an edge, as in a supercell."}, "notes": ["Each mass is that of one parabolic band with as many holes and the same conductivity or Seebeck coefficient. Those are of the holes alone, and count the undoped crystal's own among them.", "The values without an axis are for grains of all orientations side by side.", "While one sign of carrier conducts, the coefficient depends on how the relaxation time changes with energy, and not on its length. The second set of values has scattering in proportion to the density of states, which in doped crystals missed measurements by more, nearly always falling short, and sometimes had the wrong sign.", "The highest power factor is sought among the dopings of 10¹⁷ to 10²¹ per cm³ that give the coefficient the carriers' own sign, and leave the Fermi level within 0.5 eV of the gap.", "Doping only moves the Fermi level in the static crystal's bands, which is crude at 10²¹ per cm³. Phonon drag and polarons are left out, and whether the crystal can be so doped or so heated isn't calculated."], "caution": "Some of these results are doubtful; see the notes after them.", "structure": {"cell": {"a": 5.861, "c": 9.689}, "sites": [["Sn", "2e", 0, 0, 0], ["Si", "2b", 0.5, 0, 0.25], ["Se", "8n", 0.2544, 0.2829, 0.6296]], "relaxed_in": "r²SCAN+rVV10", "starting_structure": "a calculated one from the Alexandria database"}, "values": {"net_doping_per_cm3": [1e+18, 1e+19, 1e+20, 1e+21], "seebeck_coefficient_microvolt_per_K": {"300 K": [677, 479, 285, 111], "600 K": [644, 550, 354, 159], "900 K": [-324, 320, 381, 186]}, "seebeck_coefficient_with_scattering_by_density_of_states_microvolt_per_K": {"300 K": [612, 414, 221, 75], "600 K": [-572, 421, 317, 140], "900 K": [-370, -460, 180, 173]}, "seebeck_coefficient_by_axis_microvolt_per_K": {"a": {"300 K": [680, 482, 289, 119], "600 K": [639, 557, 360, 165], "900 K": [-336, 304, 385, 189]}, "c": {"300 K": [673, 475, 280, 100], "600 K": [651, 541, 344, 148], "900 K": [-301, 345, 375, 181]}}, "conductivity_over_relaxation_time_1e18_per_ohm_m_s": {"300 K": [0.011, 0.11, 1.1, 9.9], "600 K": [0.0098, 0.091, 0.9, 8.2], "900 K": [0.13, 0.099, 0.76, 7.0]}, "conductivity_over_relaxation_time_by_axis_1e18_per_ohm_m_s": {"a": {"300 K": [0.0093, 0.093, 0.92, 8.6], "600 K": [0.0087, 0.08, 0.79, 7.4], "900 K": [0.12, 0.092, 0.69, 6.4]}, "c": {"300 K": [0.015, 0.15, 1.4, 12], "600 K": [0.012, 0.11, 1.1, 9.7], "900 K": [0.13, 0.11, 0.89, 8.0]}}, "undoped_seebeck_coefficient_microvolt_per_K": {"600 K": -507, "900 K": -362}, "undoped_seebeck_coefficient_with_scattering_by_density_of_states_microvolt_per_K": {"600 K": -537, "900 K": -342}, "undoped_seebeck_coefficient_by_axis_microvolt_per_K": {"a": {"600 K": -518, "900 K": -370}, "c": {"600 K": -486, "900 K": -348}}, "undoped_conductivity_over_relaxation_time_1e18_per_ohm_m_s": {"600 K": 0.0097, "900 K": 0.17}, "undoped_conductivity_over_relaxation_time_by_axis_1e18_per_ohm_m_s": {"a": {"600 K": 0.0095, "900 K": 0.16}, "c": {"600 K": 0.01, "900 K": 0.17}}, "undoped_carriers_of_each_sign_per_cm3": {"600 K": 7.2e+16, "900 K": 1.4e+18}, "fermi_level_below_the_valence_band_top_eV": {"300 K": [-0.14, -0.08, -0.02, 0.07], "600 K": [-0.34, -0.22, -0.1, 0.04], "900 K": [-0.5, -0.37, -0.19, 0.0]}, "conductivity_mass_in_electron_masses": {"300 K": [2.5, 2.5, 2.6, 2.9], "600 K": [3.1, 3.1, 3.1, 3.5], "900 K": [3.7, 3.7, 3.7, 4.1]}, "seebeck_mass_in_electron_masses": {"300 K": [4.2, 4.2, 4.2, 4.1], "600 K": [3.6, 3.6, 3.6, 3.3], "900 K": [3.1, 3.1, 3.1, 2.8]}, "highest_power_factor_over_relaxation_time_1e10_W_per_m_K2_s": {"300 K": 13, "600 K": 21, "900 K": 24}, "doping_at_that_power_factor_per_cm3": {"300 K": 5e+20, "600 K": 7e+20, "900 K": 1e+21}, "seebeck_coefficient_at_that_power_factor_microvolt_per_K": {"300 K": 155, "600 K": 184, "900 K": 189}, "gap_of_these_bands_eV": 0.71}, "ground_state": {"method": "r²SCAN+rVV10", "program": "dft", "energy_above_hull_meV_per_atom": 33, "magnetic_order": "none"}, "notes_on_the_results": {"notes": ["The undoped crystal's own electrons and holes change the coefficient by 10 μV/K or more up to 10¹⁸ per cm³ at 600 K and up to 10¹⁹ at 900 K, and the second set's often at heavier doping and lower temperature too. Those values, of which some even have their sign reversed, hang on the gap, and on giving electrons and holes the same relaxation time. r²SCAN usually makes a gap too narrow. HSE06 gives these bands a gap of 1.22 eV.", "The bands have a gap of 0.71 eV, against a gap of 0.72 eV without spin–orbit coupling.", "Within 0.3 eV of their top, the valence bands have maxima at a point near k = (0.5, 0.37, 0) (one valley, in one spin–orbit branch), at a point near k = (0.5, 0.5, 0.17) (one valley, in one spin–orbit branch, 0.02 eV lower), at X (2 valleys, in one spin–orbit branch, 0.04 eV lower), at Γ (one valley, 0.06 eV lower) and further off at other points. Here k is in the reciprocal axes of the conventional cell. Valleys with a barrier of under 15 meV between them count as one. Where the coupling parts the spins, a valley that is named for a point may lie beside it. Where two bands cross, the interpolation can make the crossing look like a valley.", "The sums count the calculated bands' states within 1.2 eV of the band edges, with BoltzTraP2's limit on the Fermi function's argument (fd._FD_XMAX) set to 60. For the second set, our script finds the mean squared velocity at each energy in bins of 0.005 meV, on up to eight randomly shifted k-meshes.", "BoltzTraP2 interpolated the bands from 477 k-points that symmetry leaves distinct, and misses further points near the edges by about 1 meV. The crystal's lattice planes lie up to 9.7 Å apart, so each k-point near a band edge was put on a line of 16 across the zone, at right angles to those planes. As a check, the sums were repeated with lines of half as many, and with a Fourier series that is smoother from one line to the next, each time with other random shifts. That changes the given tables of Seebeck coefficients and conductivities by 4% or less, with a coefficient's size taken as at least 86 μV/K and at most 500.", "The undoped values hang on the gap, and the coefficient above all on the assumption that electrons and holes have the same relaxation time. At 600 K they hold only for a perfect crystal, since a real one's defects can outnumber so few carriers. At 300 K so few carriers cross the gap that they aren't given.", "The remaining notes are on the crystal's structure and ground state.", "At its size, the gap in r²SCAN+rVV10 is typically 20 to 40% too narrow, by our tests, and can be under half the real one."]}, "run_times": {"this_property": ["r²SCAN single point, 2 runs (12 atoms): 15 s (36 k-points) and 28 s (128 k-points) on 4 vCPUs (AMD EPYC).", "r²SCAN single point with band energies (12 atoms, 64 k-points, bands at 63 k-points): 20 s on 16 vCPUs (AMD EPYC).", "r²SCAN single point with band energies (12 atoms, 64 k-points, bands at 11 k-points): 20 s on 4 vCPUs (AMD EPYC).", "r²SCAN+SOC single point with band energies, 3 runs (12 atoms, 75 k-points): from 31 s (bands at 20 k-points) to 1.8 min (bands at 117 k-points) on 16 vCPUs (Intel Xeon), summing to 3.1 min.", "r²SCAN+SOC single point with band energies, 2 runs (12 atoms, 75 k-points, bands at 177 k-points): 2.0 to 3.1 min each on 16 vCPUs (Intel Xeon).", "BoltzTraP2, band interpolation and Boltzmann transport, 3 runs (12 atoms, 20 bands): from 18 s (477 irreducible k-points) to 20 s (260 irreducible k-points) on 4 vCPUs (AMD EPYC), summing to 58 s.", "BoltzTraP2, band interpolation and search for valleys (12 atoms, 20 bands, 129 irreducible k-points): 2 s on 4 vCPUs (AMD EPYC).", "Together these used 2.4 vCPU-hours."]}}